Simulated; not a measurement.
{"formula": "LaMnO3", "space_group": "P6_3/mmc", "property": "relaxed structure and formation energy", "method": {"name": "r²SCAN+U (U = 1.7 eV on Mn)", "program": "dft", "known_error": "On oxides and halides with a U in our tests, it missed measured formation enthalpies by 0.03 eV per atom and volumes by 1% on average. Its competing phases and elements may have used any of our builds. Put on one zero, their energies agreed within 0.13 meV per atom in nine of ten, but about one magnetic run in fifty ended in another state."}, "notes": ["A learned potential took the relaxation's first steps, and DFT finished it. No distortion of lower symmetry was looked for, except any that an order of spins or orbitals brings, so the crystal may be unstable against one.", "The hull is built from a list of measured and predicted phases of these elements, in the same method. Most of those were relaxed by a learned potential and then loosely by DFT, which in a few left the potential's cell as it was.", "The energies of the metals with a U, and of O₂, F₂ and Cl₂, each have a shift that is fitted to measured formation enthalpies.", "A label such as O1 counts that element's sites, in the structure's order.", "The formation energy is relative to double hcp La, Mn's fitted energy and O₂'s fitted energy.", "r²SCAN+U can choose the wrong magnetic order, or give one to a crystal that really has none."], "caution": "Some of these results are doubtful; see the notes after them.", "values": {"formation_energy_eV_per_atom": -2.901, "energy_above_hull_meV_per_atom": 109, "band_gap_eV": 0.0, "states_at_fermi_level_per_eV_per_atom": 0.017, "unenhanced_sommerfeld_coefficient_mJ_per_K2_per_mol_of_atoms": 0.04, "density_g_per_cm3": 5.61, "volume_Å3_per_atom": 14.31, "magnetic_order": "antiferromagnetic", "kind_of_order_is_decided_in_this_method": false, "net_moment_μB_per_formula_unit": 0.0, "dimensions_of_bonding": 3, "is_polar": false, "nearest_neighbours_Å": {"Mn–O": 1.85, "La–O": 2.42}, "neighbours": {"La": "8 O (6 at 2.42 and 2 at 2.84 Å) [distorted LaO₈ cube]", "Mn": "5 O (2 at 1.85 and 3 at 2.20 Å, the nearest two 180° apart) [MnO₅ trigonal bipyramid]", "O1": "3 Mn at 2.20 Å and 2 La at 2.84 Å", "O2": "1 Mn at 1.85 Å and 3 La at 2.42 Å"}, "shortest_distances_of_other_pairs_Å": {"La–Mn": 3.59, "La–La": 3.81, "Mn–Mn": 3.81}, "lowest_mixture_of_other_formulas": [{"formula": "La14Mn13O42", "space_group": "R-3", "share_of_atoms": 0.863, "formation_energy_eV_per_atom": -3.005, "structure_is_from": "the Materials Project"}, {"formula": "MnO", "space_group": "Fm-3m", "share_of_atoms": 0.075, "formation_energy_eV_per_atom": -1.97, "structure_is_from": "the Materials Project"}, {"formula": "La2O3", "space_group": "P-3m1", "share_of_atoms": 0.062, "formation_energy_eV_per_atom": -3.771, "structure_is_from": "the Materials Project"}], "energy_above_that_mixture_meV_per_atom": 74}, "measured": ["Measured on LaMnO3 (Jahn-Teller distorted perovskite, Pnma): band gap 1.5 eV (single crystal, reflectance with Kramers-Kronig analysis).", "Measured on LaMnO3 (Pnma): band gap 1.1 eV (approximate, p-type).", "Measured on LaMnO3 (Pnma): density 6.84 g/cm³.", "Measured on LaMnO3 (Pnma): density 6.57 g/cm³.", "Measured on LaMnO3 (phase not stated): density 6600 kg/m³, or 6.6 g/cm³ (298 K, theoretical density from lattice constants).", "Measured on LaMnO3 (Pnma): formation enthalpy -1425 kJ/mol (298.15 K, experimental standard enthalpy).", "Measured on LaMnO3 (Pnma): optical gap 1.1 eV (at an unstated temperature, by optical measurements).", "Measured on LaMnO3 (Pnma): volume 12.14 Å³/atom (diffraction).", "Measured on LaMnO3 (Pnma): volume 12.12 Å³/atom (diffraction)."], "structure": {"cell": {"a": 3.815, "c": 11.355}, "sites": [["La", "2a", 0, 0, 0], ["Mn", "2c", "1/3", "2/3", 0.25], ["O", "2b", 0, 0, 0.25], ["O", "4f", "1/3", "2/3", 0.0873]], "relaxed_in": "r²SCAN+U (U = 1.7 eV on Mn)", "before_relaxation": {"source": "a calculated one from the Alexandria database", "space_group": "P6_3/mmc", "cell": {"a": 3.836, "c": 11.484}, "sites": [["La", "2a", 0, 0, 0], ["Mn", "2c", "1/3", "2/3", 0.25], ["O", "2b", 0, 0, 0.25], ["O", "4f", "1/3", "2/3", 0.0861]]}}, "notes_on_the_results": {"notes": ["The states at the Fermi level are averaged over about 0.1 eV. The mesh of k-points doesn't resolve so few, so they and the Sommerfeld coefficient are only rough.", "Through its 8 O, La shares edges with 6 La and 6 Mn, and corners with 2 La. Through its 5 O, Mn shares edges with 6 La, and corners with 6 Mn (Mn–O–Mn 120°).", "The crystal lies 109 meV per atom above another structure of this formula, a measured one (COD 1006141) in space group Pnma. That structure has a formation energy of −3.010 eV per atom and 12.1 Å³ per atom, and is listed with 20 atoms in its primitive cell. On its own mesh of k-points, that structure's gap is zero in r²SCAN+U (a full calculation may find another magnetic order, and a gap that differs by about 1 eV).", "The magnetic order is undecided, since the lowest states are too close to rank with confidence.", "The Mn ions lie on a symmetry axis and, by a rough count from the net moment, may have their d level partly filled, and no run started from a Jahn–Teller distortion that alternates from ion to ion. So r²SCAN+U could have missed a gap that needs such a distortion, or an order of the orbitals or charges.", "Occupations of the d shells' natural orbitals, out of 1 for each spin, with U = 1.7 eV on Mn: Mn, majority 1.00 × 2, 0.99 × 2, 0.52 and minority 0.24, 0.10 × 2, 0.07 × 2.", "The electrons with a U may settle in several states, and this is the lowest that a search found in this cell.", "Any gap is under 0.05 eV, as the valence and conduction bands touch or nearly do.", "The crystal comes out as a metal with its U, which suits insulators: a U favours moments, and an order of charges or orbitals that would open a gap can be missed."]}, "run_times": {"relaxation_and_ground_state": ["The learned potential PET-OMat, first guess at the structure, which DFT may not use (10 atoms): 10 s on 4 vCPUs (AMD EPYC).", "r²SCAN+U single point, 7 runs (10 atoms, spin-polarised): from 7 s (50 k-points, light settings) to 25 s (192 k-points, light settings) on 4 vCPUs (Intel Xeon), summing to 2.0 min.", "r²SCAN+U single point, 7 runs (spin-polarised): from 4 s (20 atoms, 128 k-points, light settings) to 17 s (10 atoms, 845 k-points) on 16 vCPUs, summing to 76 s.", "r²SCAN+U search for the lowest filling of the orbitals, 2 runs (10 atoms, 32 k-points, spin-polarised, light settings): 11 to 28 s each on 4 vCPUs (Intel Xeon).", "r²SCAN+U relaxation (10 atoms, 400 k-points, spin-polarised, 6 steps): 20 s on 16 vCPUs (Intel Xeon).", "r²SCAN+U single point with band energies, 3 runs (10 atoms, 845 k-points, spin-polarised): from 7 s (bands at 13 k-points) to 50 s (bands at 395 k-points) on 16 vCPUs, summing to 68 s.", "Together these used 55 vCPU-minutes."]}}